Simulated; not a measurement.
{"material": "amorphous Ta₅₅Al₂₅La₁₃Si₇ oxide", "nominal_atomic_percent": {"Al": 8.1, "La": 4.21, "O": 67.59, "Si": 2.27, "Ta": 17.83}, "how_its_cells_were_made": "The learned potential PET-MAD-S 1.6 cooled 6 melts of about 100 atoms (starting temperature 4100 to 4400 K) at 90 to 97 K/ps, with its pressure corrected to DFT's, to 45% of their starting temperature, and then to 300 K in a few ps. VASP, in r²SCAN+rVV10 without spin, then relaxed each glass's atoms and volume at 0 K. Springs kept the hot anions from pairing. So fast a quench leaves more disorder than a real glass has, and the composition may really crystallise or unmix.", "cell": "Number 5 of 6. One cell's values scatter about the glass's.", "atoms_in_the_cell": {"Al": 8, "La": 4, "O": 67, "Si": 2, "Ta": 18}, "structure": {"method": "A learned potential's quench, last relaxed in r²SCAN+rVV10 by our DFT code.", "cubic_cell_side_angstrom": 10.85, "positions_angstrom": {"Al": [[8.74, 1.39, 2.21], [3.33, 3.5, 10.73], [10.06, 5.62, 8.1], [7.89, 7.63, 7.65], [4.81, 5.66, 1.42], [9.59, 7.49, 10.38], [1.4, 5.92, 10.23], [2.4, 2.79, 2.95]], "La": [[10.2, 7.01, 4.9], [8.68, 10.51, 9.62], [2.81, 7.0, 6.48], [0.64, 2.24, 9.09]], "O": [[7.32, 2.05, 3.06], [4.31, 0.02, 5.68], [6.42, 10.14, 10.79], [8.63, 8.25, 9.16], [6.37, 4.03, 9.04], [3.73, 6.53, 2.39], [7.59, 1.14, 5.6], [1.43, 6.56, 0.99], [9.09, 8.89, 4.12], [9.37, 0.35, 3.55], [4.05, 0.16, 0.79], [0.13, 4.72, 5.02], [3.65, 3.09, 1.6], [4.64, 10.62, 8.82], [1.85, 4.22, 10.08], [6.94, 6.54, 8.76], [7.07, 6.67, 3.49], [8.79, 0.12, 1.09], [0.09, 8.07, 2.71], [6.2, 3.32, 4.79], [9.88, 2.64, 2.01], [9.32, 5.33, 2.96], [1.3, 4.11, 2.56], [6.2, 6.72, 0.99], [2.14, 0.95, 7.37], [4.1, 8.44, 4.85], [2.66, 9.21, 2.49], [7.78, 8.74, 1.81], [4.97, 0.85, 3.32], [8.29, 9.38, 6.93], [5.92, 4.52, 2.25], [10.12, 8.93, 0.35], [5.94, 2.06, 0.96], [8.75, 6.59, 0.75], [0.6, 8.29, 6.57], [9.38, 1.94, 9.94], [6.65, 9.45, 4.74], [10.61, 6.28, 9.64], [9.18, 4.2, 8.67], [4.01, 2.21, 9.71], [0.44, 10.61, 2.16], [10.5, 10.83, 5.68], [3.82, 3.17, 4.0], [6.66, 7.38, 6.3], [5.18, 9.13, 2.73], [1.71, 6.82, 4.33], [2.06, 9.64, 10.39], [4.45, 8.32, 0.0], [2.5, 0.88, 2.98], [4.37, 5.06, 10.64], [0.88, 2.27, 4.14], [9.01, 3.16, 4.64], [1.94, 10.24, 4.9], [6.92, 1.53, 9.39], [2.57, 4.32, 5.89], [4.61, 2.47, 6.85], [0.81, 5.48, 7.32], [4.48, 5.03, 7.42], [2.75, 9.33, 7.56], [1.67, 1.55, 0.32], [4.82, 5.83, 5.03], [4.58, 7.46, 8.3], [9.14, 6.56, 6.99], [0.0, 10.61, 8.43], [7.94, 4.09, 0.6], [0.47, 2.9, 6.96], [2.27, 7.1, 9.25]], "Si": [[0.99, 4.21, 6.29], [7.6, 2.46, 4.67]], "Ta": [[10.45, 3.83, 3.33], [0.96, 10.06, 6.96], [4.47, 4.06, 5.66], [5.36, 2.62, 2.71], [3.85, 10.21, 3.89], [5.33, 0.96, 10.37], [5.89, 7.57, 4.68], [3.39, 8.6, 9.31], [8.0, 3.26, 9.76], [2.01, 7.37, 2.56], [5.38, 5.65, 8.93], [2.18, 10.79, 1.01], [9.57, 9.38, 2.13], [3.96, 0.78, 7.31], [8.25, 10.19, 5.28], [5.99, 8.72, 1.13], [7.73, 5.62, 1.86], [0.59, 0.44, 3.99]]}}, "density": {"method": "The volume that VASP's r²SCAN+rVV10 gave after the learned potential's quench.", "known_error": "It was 4% from the measured density (root mean square) in 45 oxide glasses and dense films.", "g_per_cm3": 6.7}, "thermal_conductivity": {"method": "Calculated by the harmonic theory of Allen and Feldman, in r²SCAN+rVV10 without spin, by our plane-wave PAW DFT code. That relaxed the cell's atoms again at its volume, to 0.003 eV/Å, and found its force constants by perturbation theory, at 500 eV and Γ. They were interpolated to 4×4×4 wavevectors, with the long-ranged forces of the Born charges. A mode's diffusivity sums its couplings to the others by the heat flux, and we gave that sum's delta function a Gaussian's standard deviation of 1.2 meV, which is four spacings of the lower half of the modes. The modes have Bose–Einstein statistics, and the structure is frozen at every temperature. Anharmonicity, the long free paths of sound waves, any electrons' heat and a film's interfaces are left out.", "known_error": "It usually reads low, and it failed its check on films. For about 55 bulk oxide glasses at room temperature, it gave a median 0.8 of the measured value, and 0.65 to 1.1 for eight in ten. About a quarter of those were measured as diffusivities, which we multiplied by our own heat capacities. For 19 oxide and nitride films the median was 0.8 too, but that range was 0.5 to 1.6, and it predicted the changes between one laboratory's films no better than assuming none. In–Zn and In–Ga–Zn oxides read 0.45 to 0.75, and no oxide of Hf or Zr could be checked. Other temperatures are nearly unchecked, and the cold values can be much lower still, as Si₃N₄'s was at 100 K.", "at_300_k_w_per_m_k": 0.791, "along_x_y_and_z_at_300_k_w_per_m_k": [0.839, 0.793, 0.742], "by_temperature_w_per_m_k": {"100 K": 0.392, "150 K": 0.543, "200 K": 0.652, "250 K": 0.732, "300 K": 0.791, "400 K": 0.87, "500 K": 0.916, "600 K": 0.945}}, "dielectric_response": {"method": "Perturbation theory in r²SCAN+rVV10 by our DFT code, on a shifted 2×2×2 mesh, with the ions' part from the harmonic modes at Γ. One soft mode can dominate that part in a cell.", "known_error": "These weren't themselves checked against measurements. In 356 oxide cells both constants were a median 2% above those of a method in VASP, whose static constant erred by about 25% against measured oxides. That one was 1.6 to 1.8 times too high for five of nine films with much La or Zr, and only 0.4 to 0.6 of the four highest measured constants, those of Nb₂O₅, SrTa₂O₆, LaLuO₃ and a bismuth borate.", "electronic_dielectric_constant": 4.01, "static_dielectric_constant": 18.7, "mean_born_charges_e": {"Al": 3.12, "La": 4.39, "O": -2.35, "Si": 3.62, "Ta": 5.97}}, "run_times": ["r²SCAN+rVV10 relaxation, perturbation theory with a field and Allen–Feldman sums in our DFT code (99 atoms): 615 s on 16 vCPUs (AMD EPYC)."]}